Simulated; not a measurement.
{"formula": "CuAlS2", "space_group": "I-42d", "property": "the elastic constants, and the bulk, shear and Young's moduli", "method": {"name": "small strains, starting from the crystal as relaxed in vdW-DF3-opt2", "program": "VASP 6.6.1", "run_in": "vdW-DF3-opt2", "as_run": ["VASP strained the relaxed crystal, in vdW-DF3-opt2."], "in_general": "The cell is strained slightly along each independent direction, its atoms are relaxed, and the elastic constants are read from the stresses, in the ground state's own method and magnetic order. The moduli are Hill's means for a dense polycrystal at 0 K. They say how a perfect crystal gives at first, and nothing of when it yields or breaks. Our DFT code, VASP or ABINIT gives the forces and stresses, and our own scripts fit the constants to them. Outside our DFT code they also relax the atoms, and they correct VASP's stress for its cutoff."}, "notes": ["VASP strained the relaxed crystal, in vdW-DF3-opt2."], "structure": {"cell": {"a": 5.302, "c": 10.501}, "sites": [["Cu", "4a", 0, 0, 0], ["Al", "4b", 0, 0, 0.5], ["S", "8d", 0.2557, 0.25, 0.125]], "relaxed_in": "vdW-DF3-opt2", "starting_structure": "a measured one from the Crystallography Open Database"}, "values": {"bulk_modulus_in_GPa": 85, "shear_modulus_in_GPa": 35, "Young's_modulus_in_GPa": 92}, "notes_on_the_results": {"notes": ["Elastic constants in GPa (atoms relaxed under strains of about 1%, x along a and y in the plane of a and b): C₁₁ = 113, C₁₂ = 68.7, C₁₃ = 71.9, C₃₃ = 117, C₄₄ = 48.1, C₆₆ = 47.4.", "A polycrystal, by Hill's mean: bulk modulus 85.2 GPa, shear modulus 34.8 GPa, Young's modulus 91.8 GPa, Poisson's ratio 0.32."]}, "run_times": {"this_calculation": ["The learned potential PET-OMat, finite-difference Hessian to precondition DFT's relaxation, 4 runs (8 atoms): 10 s each on 4 vCPUs (AMD EPYC), summing to 40 s.", "VASP, vdW-DF3-opt2 relaxation in a fixed cell for the elastic constants, 4 runs (8 atoms, 147 k-points): from 72 s to 2.0 min (both of those: 2 steps) on 16 vCPUs, summing to 7.0 min.", "Together these used 1.9 vCPU-hours."]}}